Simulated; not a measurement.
{"formula": "ZrMo", "space_group": "Imma", "property": "plasma frequency and Fermi velocity", "method": {"name": "r²SCAN", "program": "The DFT code and BoltzTraP2 26.3.1", "known_error": "In our tests on 28 metals, its plasma frequencies missed the measured ones by 13% in the median and were mostly too high, most of all in the magnets Fe and FeSn, at 1.7 and 2.6 times the measured."}, "notes": ["BoltzTraP2 interpolated the bands from 1173 irreducible k-points. The sums over the Fermi surface are at 300 K, without spin–orbit coupling. The plasma frequency is Drude's, unscreened. All electrons are taken to have one mean free path λ, which isn't calculated. Correlations that make electrons heavier are left out."], "values": {"plasma_frequency_eV": 5.19, "rms_fermi_velocity_1e5_m_per_s": 4.63, "resistivity_times_mean_free_path_1e-16_ohm_m2": 8.96, "lowest_plasma_frequency_eV": 4.27, "highest_plasma_frequency_eV": 6.3, "resistivity_times_mean_free_path_along_best_axis_1e-16_ohm_m2": 5.89, "resistivity_times_mean_free_path_along_worst_axis_1e-16_ohm_m2": 13.3}, "structure": {"cell": {"a": 3.318, "b": 4.739, "c": 9.594}, "sites": [["Zr", "4e", 0, 0.25, 0.1153], ["Mo", "4e", 0, 0.25, 0.6451]], "relaxed_in": "r²SCAN", "starting_structure": "a calculated one from the Alexandria database"}, "ground_state": {"method": "r²SCAN", "program": "dft", "energy_above_hull_meV_per_atom": 84, "magnetic_order": "none"}, "notes_on_the_results": {"notes": ["The plasma frequency is 6.30 eV along a, 4.79 along c and 4.27 along b, with a root mean square of 5.19. On their own k-mesh, these sums have 0.91 states per eV and atom at the Fermi level.", "The resistivity times λ is 5.89 × 10⁻¹⁶ Ω m² along a, 11.1 along c and 13.3 along b, with a harmonic mean of 8.96."]}, "run_times": {"this_property": ["r²SCAN single point with band energies, 4 runs (4 atoms, 560 k-points): from 11 s (bands at 159 k-points) to 20 s (bands at 320 k-points) on 4 vCPUs (AMD EPYC), summing to 59 s.", "r²SCAN single point with band energies (4 atoms, 560 k-points, bands at 1,173 k-points): 10 s on 16 vCPUs (AMD EPYC).", "BoltzTraP2, band interpolation and Boltzmann transport, 3 runs (4 atoms, 5 bands): from 6 s (159 irreducible k-points) to 12 s (1,173 irreducible k-points) on 4 vCPUs (Intel Xeon), summing to 27 s.", "Together these used 8.4 vCPU-minutes."]}}